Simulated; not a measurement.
{"formula": "Sc2NiAs2", "space_group": "P6_3mc", "property": "band gap", "method": {"name": "HSE06, without phonons or spin–orbit coupling", "program": "dft", "known_error": "In our tests HSE06 closed several narrow gaps, of up to 0.3 eV, and an optical one of 0.75 eV. A zero can also be false where the real crystal has a lower symmetry."}, "values": {"band_gap_eV": 0.0}, "structure": {"cell": {"a": 3.994, "c": 12.684}, "sites": [["Sc", "2b", "1/3", "2/3", 0], ["Sc", "2b", "1/3", "2/3", 0.2676], ["Ni", "2a", 0, 0, 0.099], ["As", "2a", 0, 0, 0.3924], ["As", "2b", "1/3", "2/3", 0.644]], "relaxed_in": "r²SCAN", "starting_structure": "a calculated one, made by putting other elements into a structure from the Materials Project or the Crystallography Open Database and relaxing it with the learned potential PET-OMat"}, "ground_state": {"method": "r²SCAN", "program": "dft", "energy_above_hull_meV_per_atom": 10, "band_gap_eV": 0.0, "magnetic_order": "none"}, "notes_on_the_results": {"notes": ["The valence and conduction bands overlap, by at least 0.34 eV."]}, "run_times": {"this_property": ["HSE06 single point with band energies (10 atoms, 147 k-points, bands at 6 k-points): 49 s on 16 vCPUs (AMD EPYC)."]}}